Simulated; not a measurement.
{"formula": "Y4Al2O9", "space_group": "P2_1/c", "property": "point defect", "of": {"defect": "F on O's site", "site": ["O", "4e", 0.0777, 0.506, 0.3932]}, "method": {"name": "HSE06 supercell at one k-point, with the atoms held where r²SCAN left them after a search in PBEsol, and corrected for its size", "program": "VASP 6.6.1, with our DFT code for the band gap and the permittivities, and pydefect 0.10.1 for the correction", "known_error": "Twenty donors' levels were 0.13 eV from measured ones on average, but the eight deeper than 0.1 eV were 0.3 off and the worst 1.2."}, "notes": ["Only the nearest neighbours are listed, so longer bonds may be left out.", "The remaining notes are on the crystal's structure and ground state.", "The gap in r²SCAN is typically 20 to 30% too narrow, by our tests."], "caution": "Some of these results are doubtful; see the notes after them.", "structure": {"cell": {"a": 7.373, "b": 10.47, "c": 11.136, "beta": 108.53}, "sites": [["Y", "4e", 0.0232, 0.0956, 0.3064], ["Y", "4e", 0.1624, 0.621, 0.5845], ["Y", "4e", 0.3394, 0.1272, 0.9382], ["Y", "4e", 0.476, 0.6098, 0.2146], ["Al", "4e", 0.217, 0.1798, 0.6277], ["Al", "4e", 0.3459, 0.6777, 0.886], ["O", "4e", 0.0738, 0.2349, 0.4807], ["O", "4e", 0.0777, 0.506, 0.3932], ["O", "4e", 0.2115, 0.0171, 0.653], ["O", "4e", 0.2107, 0.7366, 0.2526], ["O", "4e", 0.2309, 0.2387, 0.2687], ["O", "4e", 0.304, 0.5185, 0.8389], ["O", "4e", 0.3628, 0.731, 0.0378], ["O", "4e", 0.4334, 0.2391, 0.6163], ["O", "4e", 0.436, 0.5074, 0.608]], "relaxed_in": "r²SCAN", "starting_structure": "a measured one from the Crystallography Open Database"}, "values": {"host_band_gap_eV": 6.04, "stable_charges": null, "transition_levels": [{"charges": "+1/-1", "above_valence_band_eV": null, "below_conduction_band_eV": null}]}, "ground_state": {"method": "r²SCAN", "program": "our DFT code", "energy_above_hull_meV_per_atom": 20, "magnetic_order": "none"}, "notes_on_the_results": {"notes": ["Charges from +1 to −1 were calculated, in a supercell of 120 atoms whose images lie 11.2 Å apart. There, at one mean-value k-point, away from Γ, VASP relaxed 13 defect structures with PBEsol, and then, with r²SCAN, the best at each charge that the defect held. A relaxation stops, often at its first step in the second functional, once it is predicted to gain under 4 meV more in the first or 8 meV in the second, and that gain is counted. One that runs out of steps may have up to 50 meV left. The size correction (after Kumagai and Oba) uses a static permittivity of 11.9 to 15.7 by axis. Of three sites it is on the one that is lowest at a charge of +1, by 0.29 and 0.90 eV in PBEsol. Its other charges were started only there, and on another site its levels may differ. Of the nine sites that O has, only three were calculated.", "VASP then ran HSE06 on four of the defect's structures and on the perfect cell, with the atoms held. Those are the states that were stable in r²SCAN or might become so, and the hybrid hasn't tested any other charge. The valence-band top is the perfect cell's highest level, moved by r²SCAN's step from its k-point to the true top, and the gap of 6.0 eV is HSE06's by our DFT code.", "As the Fermi level rises through the gap, the defect's charge seems to go from +1 to −1. (+1/−1) isn't settled: at a charge of 0, the study in r²SCAN, with self-interaction taken out, traps its electron, and the hybrid binds it less than that study does, and by under 0.6 eV if at all, on a structure from that study. Whatever that state's energy, the charges +1 and −1 cross 5.61 eV above the valence-band top and 0.43 eV below the conduction-band bottom, so the donor level is at least that deep. The charge of −1 may not be stable at all, since the state at a charge of 0 may lie lower.", "Counting from the valence-band top, the study from r²SCAN's energies, in the same gap, has (+1/0) at 5.38 eV; (0/−1) unsettled at 5.87 eV. That study's energy at a charge of 0 isn't plain r²SCAN's, whose self-interaction tends to spread a carrier. The trapped electron's energy is taken from its orbital, as calculated in the same structure without that carrier. Not all of that study's levels are settled.", "At a charge of +1, it has 4 Y at 2.40 to 2.54 Å and 1 O at 2.93 Å, where O had 4 Y at 2.29 to 2.35 Å and 1 O at 2.95 Å. At a charge of −1, it has 4 Y at 2.41 to 2.49 Å and 3 O at 2.88 to 2.93 Å, where O had 4 Y at 2.29 to 2.35 Å and 3 O at 2.95 to 3.00 Å.", "With self-interaction taken out, the study in r²SCAN traps an electron 0.66 eV from the conduction-band bottom, at a charge of 0. Methods can differ by half an eV or more on such a carrier, even on one structure.", "These further numbers aren't settled. A state at a charge of 0 isn't counted, since a carrier is bound less than in r²SCAN with its self-interaction taken out. If it is counted, then by HSE06's own states, at +1, 0 and −1, the metastable (+1/0) lies 0.31 eV below the conduction-band bottom.", "HSE06 often makes so wide a gap too narrow, by a few tenths of an eV or, in the widest, by over 2 eV, so levels may lie further from one edge or both than is given, and one just inside the true gap may be missed."]}, "run_times": {"this_property": ["Our DFT code, r²SCAN single point (60 atoms, 12 k-points): 19 s on 4 vCPUs (AMD EPYC 9R45).", "Our DFT code, HSE06 single point with band energies (60 atoms, 6 k-points, bands at 1 k-point): 3.1 min on 32 vCPUs (AMD EPYC).", "Our DFT code, r²SCAN single point with band energies (60 atoms, 24 k-points, bands at 4 k-points): 19 s on 16 vCPUs (AMD EPYC).", "Our DFT code, r²SCAN DFPT Γ-point phonons, permittivity and Born charges with their ground state (60 atoms, 12 k-points, further k-points of its own for the field's response): 4.7 min on 16 vCPUs (AMD EPYC).", "pydefect, finite-size charge corrections, 19 runs: 2 to 7 s each on 4 vCPUs, summing to 53 s.", "Its runs, timed or not, include those on the perfect crystal, and the semilocal search for the defect's structures."]}}